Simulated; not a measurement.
{"formula": "LaMg3P3", "space_group": "P6_3/mmc", "property": "band gap", "method": {"name": "HSE06, without phonons or spin–orbit coupling, but for the values that name the coupling", "program": "dft", "known_error": "In our tests on 150 semiconductors to which it gave 1 to 4 eV, HSE06 missed the measured gap by 0.3 eV on average, and was up to about 1 eV too narrow in ionic ones."}, "structure": {"cell": {"a": 4.254, "c": 21.065}, "sites": [["La", "2a", 0, 0, 0], ["Mg", "2c", "1/3", "2/3", 0.25], ["Mg", "4f", "1/3", "2/3", 0.6322], ["P", "2d", "1/3", "2/3", 0.75], ["P", "4f", "1/3", "2/3", 0.0834]], "relaxed_in": "r²SCAN", "starting_structure": "a calculated one, made by putting other elements into a structure from the Materials Project or the Crystallography Open Database and relaxing it with the learned potential PET-OMat"}, "values": {"band_gap_eV": 1.44, "gap_type": "indirect", "valence_top_at": "Γ", "conduction_bottom_at": "M", "least_direct_gap_eV": 1.93, "least_direct_gap_at": "M", "band_gap_with_spin_orbit_eV": 1.42}, "ground_state": {"method": "r²SCAN", "program": "dft", "energy_above_hull_meV_per_atom": 19, "band_gap_eV": 1.15, "magnetic_order": "none"}, "notes_on_the_results": {"notes": ["The gap with spin–orbit coupling is HSE06's, less the 0.02 eV that the coupling takes from the gap in r²SCAN on this structure."]}, "run_times": {"this_property": ["HSE06 single point with band energies (14 atoms, 98 k-points, bands at 2 k-points): 39 s on 16 vCPUs (AMD EPYC).", "r²SCAN+SOC single point with band energies (14 atoms, 54 k-points, with a search for the band edges over many further k-points): 18 s on 16 vCPUs (AMD EPYC).", "Together these used 15 vCPU-minutes.", "Of these, the runs added for a study of the band edges with spin–orbit coupling (methods run: r²SCAN+SOC) used 4.8 vCPU-minutes.", "A calculation may also rest on runs that weren't added for it."]}}